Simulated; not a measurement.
{"formula": "Mn2Al5", "space_group": "P6_3/mmc", "property": "electric field gradients and quadrupole couplings", "method": {"name": "r²SCAN", "program": "dft", "known_error": "In our tests on 74 crystals, none a known magnet or with a U, 83 quadrupole couplings lay typically 10% from the measured ones, but small ones can be far off, and in four salts with nearly degenerate d orbitals Fe's Mössbauer splittings were mostly 1.6 to 3 times too large."}, "notes": ["The gradients are for atoms at rest. Vzz is the tensor's principal value of largest size. A coupling is the size of eQVzz/h, for the isotope's tabulated quadrupole moment Q (Stone, IAEA, INDC(NDS)-0833, 2021). A site's number counts its element's sites in the structure's order.", "The gradients are those of the magnetic state, whose order, uneven filling of the orbitals or slight distortion can give a site a gradient or an asymmetry that the structure's symmetry forbids. Where it makes a site's atoms differ, the largest is given. An NQR line leaves out the hyperfine field of that order, which would split it.", "The remaining notes are on the crystal's structure and ground state.", "r²SCAN can give a metal moments that are too large, or that the real one lacks, and can choose the wrong order."], "caution": "Some of these results are doubtful; see the notes after them.", "values": {"sites": {"Mn1": {"Vzz_1e21_V_per_m2": -6.1, "asymmetry": 0.0, "isotope": "55Mn", "quadrupole_coupling_size_MHz": 48.6, "highest_NQR_line_MHz": 14.6}, "Mn2": {"Vzz_1e21_V_per_m2": 4.49, "asymmetry": 0.74, "isotope": "55Mn", "quadrupole_coupling_size_MHz": 35.8, "highest_NQR_line_MHz": 9.89}, "Al1": {"Vzz_1e21_V_per_m2": -3.25, "asymmetry": 0.0, "Vzz_axis": "along c", "isotope": "27Al", "quadrupole_coupling_size_MHz": 11.5, "highest_NQR_line_MHz": 3.45}, "Al2": {"Vzz_1e21_V_per_m2": -3.25, "asymmetry": 0.69, "Vzz_axis": "at right angles to c (towards a neighbouring Mn)", "isotope": "27Al", "quadrupole_coupling_size_MHz": 11.5, "highest_NQR_line_MHz": 3.21}, "Al3": {"Vzz_1e21_V_per_m2": -2.79, "asymmetry": 0.2, "Vzz_axis": "towards a neighbouring Mn", "isotope": "27Al", "quadrupole_coupling_size_MHz": 9.88, "highest_NQR_line_MHz": 2.94}}}, "structure": {"cell": {"a": 7.628, "c": 8.136}, "sites": [["Mn", "2c", "1/3", "2/3", 0.25], ["Mn", "6h", 0.8823, 0.7646, 0.25], ["Al", "2a", 0, 0, 0], ["Al", "6h", 0.5349, 0.0698, 0.25], ["Al", "12k", 0.1983, 0.3966, 0.0475]], "relaxed_in": "r²SCAN", "starting_structure": "a calculated one from the Alexandria database"}, "ground_state": {"method": "r²SCAN", "program": "dft", "energy_above_hull_meV_per_atom": 12, "magnetic_order": "antiferromagnetic"}, "notes_on_the_results": {"notes": ["By Löwdin's projections, Al1's p orbital along the axis of Vzz holds 1.00 electrons, and the two across it 0.72 each on average; Al2's p orbital along the axis of Vzz holds 0.83 electrons, and the two across it 0.67 each on average; Al3's p orbital along the axis of Vzz holds 0.83 electrons, and the two across it 0.71 each on average. These counts move charge from anions to cations, so they compare only between sites with like neighbours, and to about 0.03 electron. In our tests such counts followed large changes of a gradient, but not always those of about 10%.", "At Mn1 and Mn2, a coarser mesh of k-points may change the gradient by up to a quarter, or by 0.04 × 10²¹ V/m² where it is small.", "The remaining notes are on the crystal's structure and ground state.", "Learned potentials relaxed some other structures of this formula and put them higher, and DFT didn't calculate them, so one may still be lower."]}, "run_times": {"this_property": ["r²SCAN single point with electric field gradients, 2 runs (28 atoms, spin-polarised): 53 s (180 k-points) and 69 s (7×7×7 k-mesh) on 16 vCPUs (AMD EPYC).", "r²SCAN single point (28 atoms, 294 k-points, spin-polarised): 77 s on 16 vCPUs (AMD EPYC).", "Together these used 53 vCPU-minutes."]}}